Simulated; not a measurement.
{"formula": "La5Sb2Te2", "space_group": "Cmce", "property": "relaxed structure and formation energy", "method": {"name": "r²SCAN+rVV10", "program": "dft", "known_error": "On compounds with a large volume per atom in our tests, it missed measured formation enthalpies by 0.06 eV per atom and volumes by 1.7% on average. Its competing phases and elements may have used any of our builds. Put on one zero, their energies agreed within 0.13 meV per atom in nine of ten, but about one magnetic run in fifty ended in another state."}, "notes": ["A learned potential took the relaxation's first steps, and DFT finished it. No distortion of lower symmetry was looked for, except any that an order of spins or orbitals brings, so the crystal may be unstable against one.", "The values with spin–orbit coupling rest on a further run, with no atom moved and the spins started along c. All the others leave it out.", "The hull is built from a list of measured and predicted phases of these elements, in the same method. Most of those were relaxed by a learned potential and then loosely by DFT, which in a few left the potential's cell as it was.", "The states at the Fermi level are averaged over about 0.1 eV.", "A label such as La1 counts that element's sites, in the structure's order.", "The formation energy is relative to double hcp La, rhombohedral Sb and trigonal Te.", "Our list of phases has no other structure of this formula, so none was compared."], "caution": "Some of these results are doubtful; see the notes after them.", "values": {"formation_energy_eV_per_atom": -1.462, "energy_above_hull_meV_per_atom": 80, "cohesive_energy_eV_per_atom": 4.99, "band_gap_eV": 0.0, "states_at_fermi_level_per_eV_per_atom": 0.69, "unenhanced_sommerfeld_coefficient_mJ_per_K2_per_mol_of_atoms": 1.63, "density_g_per_cm3": 6.75, "volume_Å3_per_atom": 32.64, "magnetic_order": "ferromagnetic", "kind_of_order_is_decided_in_this_method": false, "net_moment_μB_per_formula_unit": 0.98, "formation_energy_with_spin_orbit_eV_per_atom": -1.461, "band_gap_with_spin_orbit_eV": 0.0, "states_at_fermi_level_with_spin_orbit_per_eV_per_atom": 0.7, "dimensions_of_bonding": 3, "is_polar": false, "nearest_neighbours_Å": {"La–Te": 3.22, "La–Sb": 3.23}, "neighbours": {"La1": "2 Te at 3.22 Å, 4 Sb (2 at 3.26 and 2 at 3.28 Å) and 8 La (4 at 3.87 and 4 at 3.89 Å)", "La2": "3 Sb (1 at 3.23 and 2 at 3.37 Å), 3 Te (1 at 3.31, 1 at 3.36 and 1 at 3.39 Å) and 4 La at 3.80 to 4.07 Å", "Sb": "8 La at 3.23 to 3.37 Å and 1 Sb at 3.45 Å", "Te": "7 La at 3.22 to 3.39 Å"}, "lowest_mixture_of_other_formulas": [{"formula": "La3SbTe2", "space_group": "Immm", "share_of_atoms": 0.667, "formation_energy_eV_per_atom": -1.768, "structure_is_from": "Alexandria"}, {"formula": "La2Sb", "space_group": "I4/mmm", "share_of_atoms": 0.333, "formation_energy_eV_per_atom": -1.091, "structure_is_from": "the Materials Project"}], "energy_above_that_mixture_meV_per_atom": 80}, "structure": {"cell": {"a": 16.21, "b": 8.492, "c": 8.536}, "sites": [["La", "4a", 0, 0, 0], ["La", "16g", 0.1343, 0.1587, 0.3427], ["Sb", "8f", 0, 0.1436, 0.6433], ["Te", "8d", 0.1988, 0, 0]], "relaxed_in": "r²SCAN+rVV10", "before_relaxation": {"source": "a calculated one from the Alexandria database", "space_group": "Cmce", "cell": {"a": 16.292, "b": 8.5, "c": 8.531}, "sites": [["La", "4a", 0, 0, 0], ["La", "16g", 0.1346, 0.1599, 0.3419], ["Sb", "8f", 0, 0.1425, 0.6421], ["Te", "8d", 0.1986, 0, 0]]}}, "notes_on_the_results": {"notes": ["Through its 2 Te, La1 shares corners with 12 La (La–Te–La 72 to 145°). Through its 3 Te, La2 shares edges with 2 La, and corners with 14 La (La–Te–La 70 to 145°). That count leaves out Sb.", "The magnetic order is undecided, since the lowest states are too close to rank with confidence. DFT often gives a metal weak moments that the real one lacks, so this one's may not be real."]}, "run_times": {"relaxation_and_ground_state": ["The learned potential PET-MAD, first guess at the structure, which DFT may not use (18 atoms): 11 s on 4 vCPUs (Intel Xeon).", "r²SCAN+rVV10 single point (18 atoms, 16 k-points, spin-polarised): 56 s on 4 vCPUs (Intel Xeon).", "r²SCAN+rVV10 single point, 12 runs (18 atoms): from 9 s (72 k-points, light settings) to 84 s (72 k-points, spin-polarised, light settings) on 16 vCPUs, summing to 7.2 min.", "r²SCAN+rVV10 relaxation, 3 runs (18 atoms): from 22 s (72 k-points, 4 steps) to 71 s (72 k-points, spin-polarised, 5 steps) on 16 vCPUs (Intel Xeon), summing to 2.2 min.", "r²SCAN+rVV10 single point with band energies (18 atoms, 144 k-points, bands at 84 k-points, spin-polarised): 2.2 min on 16 vCPUs (Intel Xeon).", "r²SCAN+rVV10 single point with density of states (18 atoms, 36 k-points, 288-point k-mesh for the density of states, spin-polarised): 41 s on 16 vCPUs (Intel Xeon).", "r²SCAN+rVV10+SOC single point with density of states (18 atoms, 36 k-points, 288-point k-mesh for the density of states): 4.1 min on 16 vCPUs (Intel Xeon).", "Together these used 4.4 vCPU-hours."]}}